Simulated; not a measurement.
{"formula": "AgBi2F12", "space_group": "P-1", "property": "infrared spectrum", "method": {"name": "r²SCAN+rVV10, from the harmonic vibrations at Γ and the Born charges, with those charges from Berry phases, and with the electronic permittivity in HSE06", "program": "dft", "known_error": "In our tests of r²SCAN on 200 measured infrared and Raman lines of 41 crystals, half of the frequencies were within 1.6% and nine in ten within 7%, soft ones worst, but no intensity was compared with a measurement; none of those tests was on a magnet."}, "notes": ["In our tests HSE06's electronic permittivity was 5% below the measured one in MnO, and 7 to 25% below PBEsol+U's in four oxides.", "By symmetry, the optical modes are 21Ag, seen in Raman spectra alone; and 21Au, seen in infrared spectra alone.", "The lines are at their harmonic, transverse frequencies. Stability away from Γ wasn't calculated. Intensities are areas, averaged over directions and for a mole of the formula as it's written. A relative one has the largest as 100, and is null where symmetry forbids the line. Only the main shares of the kinetic energy are given. A line with no motion named may still stretch bonds.", "The values leave out spin–orbit coupling.", "The remaining notes are on the crystal's structure and ground state.", "Without a U, the gap in r²SCAN+rVV10 of a compound with moments on an open d shell can be several times too narrow.", "r²SCAN+rVV10 can choose the wrong magnetic order, or give one to a crystal that really has none."], "values": {"infrared_active_lines": 21, "strongest_line_cm-1": 436, "its_intensity_km_per_mol": 562, "total_intensity_km_per_mol": 2664, "highest_polar_longitudinal_frequency_cm-1": 614, "lines": [{"frequency_cm-1": 55, "symmetry": "Ag", "relative_intensity": null, "raman_active": true, "kinetic_energy": "Bi 61%, F 39%"}, {"frequency_cm-1": 57, "symmetry": "Ag", "relative_intensity": null, "raman_active": true, "kinetic_energy": "Bi 68%, F 32%"}, {"frequency_cm-1": 74, "symmetry": "Ag", "relative_intensity": null, "raman_active": true, "kinetic_energy": "Bi 68%, F 32%"}, {"frequency_cm-1": 78, "symmetry": "Au", "relative_intensity": 3, "raman_active": false, "kinetic_energy": "F 70%, Ag 27%"}, {"frequency_cm-1": 85, "symmetry": "Au", "relative_intensity": 1, "raman_active": false, "kinetic_energy": "F 78%, Ag 20%"}, {"frequency_cm-1": 98, "symmetry": "Ag", "relative_intensity": null, "raman_active": true, "kinetic_energy": "F 96%"}, {"frequency_cm-1": 103, "symmetry": "Au", "relative_intensity": 5, "raman_active": false, "kinetic_energy": "F 73%, Ag 25%"}, {"frequency_cm-1": 108, "symmetry": "Au", "relative_intensity": 6, "raman_active": false, "kinetic_energy": "F 75%, Ag 23%"}, {"frequency_cm-1": 108, "symmetry": "Ag", "relative_intensity": null, "raman_active": true, "kinetic_energy": "F 96%"}, {"frequency_cm-1": 121, "symmetry": "Au", "relative_intensity": 16, "raman_active": false, "kinetic_energy": "F 68%, Ag 22%"}, {"frequency_cm-1": 136, "symmetry": "Au", "relative_intensity": 6, "raman_active": false, "kinetic_energy": "F 73%, Ag 25%"}, {"frequency_cm-1": 141, "symmetry": "Ag", "relative_intensity": null, "raman_active": true, "kinetic_energy": "F 90%"}, {"frequency_cm-1": 152, "symmetry": "Ag", "relative_intensity": null, "raman_active": true, "kinetic_energy": "F 98%"}, {"frequency_cm-1": 153, "symmetry": "Au", "relative_intensity": 15, "raman_active": false, "kinetic_energy": "F 72%, Bi 16%"}, {"frequency_cm-1": 160, "symmetry": "Ag", "relative_intensity": null, "raman_active": true, "kinetic_energy": "F 95%"}, {"frequency_cm-1": 163, "symmetry": "Au", "relative_intensity": 14, "raman_active": false, "kinetic_energy": "F 76%, Ag 17%"}, {"frequency_cm-1": 168, "symmetry": "Ag", "relative_intensity": null, "raman_active": true, "kinetic_energy": "F 92%"}, {"frequency_cm-1": 173, "symmetry": "Au", "relative_intensity": 23, "raman_active": false, "kinetic_energy": "F 70%, Bi 22%"}, {"frequency_cm-1": 184, "symmetry": "Au", "relative_intensity": 33, "raman_active": false, "kinetic_energy": "F 74%, Bi 21%"}, {"frequency_cm-1": 190, "symmetry": "Ag", "relative_intensity": null, "raman_active": true, "kinetic_energy": "F 89%"}, {"frequency_cm-1": 198, "symmetry": "Au", "relative_intensity": 5, "raman_active": false, "kinetic_energy": "F 83%"}, {"frequency_cm-1": 213, "symmetry": "Au", "relative_intensity": 8, "raman_active": false, "kinetic_energy": "F 87%"}, {"frequency_cm-1": 219, "symmetry": "Ag", "relative_intensity": null, "raman_active": true, "kinetic_energy": "F 94%"}, {"frequency_cm-1": 224, "symmetry": "Ag", "relative_intensity": null, "raman_active": true, "kinetic_energy": "F 96%"}, {"frequency_cm-1": 233, "symmetry": "Au", "relative_intensity": 3, "raman_active": false, "kinetic_energy": "F 93%"}, {"frequency_cm-1": 244, "symmetry": "Ag", "relative_intensity": null, "raman_active": true, "kinetic_energy": "F 98%"}, {"frequency_cm-1": 275, "symmetry": "Ag", "relative_intensity": null, "raman_active": true, "kinetic_energy": "F 96%"}, {"frequency_cm-1": 297, "symmetry": "Ag", "relative_intensity": null, "raman_active": true, "kinetic_energy": "F 93%"}, {"frequency_cm-1": 311, "symmetry": "Au", "relative_intensity": 11, "raman_active": false, "kinetic_energy": "F 77%, Ag 18%"}, {"frequency_cm-1": 335, "symmetry": "Au", "relative_intensity": 11, "raman_active": false, "kinetic_energy": "F 80%, Ag 17%"}, {"frequency_cm-1": 365, "symmetry": "Ag", "relative_intensity": null, "raman_active": true, "kinetic_energy": "F 98%", "motion": "stretches Bi–F"}, {"frequency_cm-1": 436, "symmetry": "Au", "relative_intensity": 100, "raman_active": false, "kinetic_energy": "F 94%", "motion": "stretches Bi–F"}, {"frequency_cm-1": 473, "symmetry": "Ag", "relative_intensity": null, "raman_active": true, "kinetic_energy": "F 98%", "motion": "stretches Bi–F"}, {"frequency_cm-1": 477, "symmetry": "Au", "relative_intensity": 74, "raman_active": false, "kinetic_energy": "F 94%", "motion": "stretches Bi–F"}, {"frequency_cm-1": 534, "symmetry": "Au", "relative_intensity": 30, "raman_active": false, "kinetic_energy": "F 96%", "motion": "stretches Bi–F"}, {"frequency_cm-1": 538, "symmetry": "Ag", "relative_intensity": null, "raman_active": true, "kinetic_energy": "F 97%", "motion": "stretches Bi–F"}, {"frequency_cm-1": 574, "symmetry": "Au", "relative_intensity": 33, "raman_active": false, "kinetic_energy": "F 94%", "motion": "stretches Bi–F"}, {"frequency_cm-1": 577, "symmetry": "Ag", "relative_intensity": null, "raman_active": true, "kinetic_energy": "F 90%", "motion": "stretches Bi–F"}, {"frequency_cm-1": 579, "symmetry": "Ag", "relative_intensity": null, "raman_active": true, "kinetic_energy": "F 90%", "motion": "stretches Bi–F"}, {"frequency_cm-1": 581, "symmetry": "Au", "relative_intensity": 42, "raman_active": false, "kinetic_energy": "F 89%", "motion": "stretches Bi–F"}, {"frequency_cm-1": 592, "symmetry": "Au", "relative_intensity": 36, "raman_active": false, "kinetic_energy": "F 92%", "motion": "stretches Bi–F"}, {"frequency_cm-1": 596, "symmetry": "Ag", "relative_intensity": null, "raman_active": true, "kinetic_energy": "F 90%", "motion": "stretches Bi–F"}]}, "structure": {"cell": {"a": 5.022, "b": 5.493, "c": 8.687, "alpha": 76.87, "beta": 89.71, "gamma": 66.81}, "sites": [["Ag", "1a", 0, 0, 0], ["Bi", "2i", 0.2293, 0.5283, 0.7188], ["F", "2i", 0.1854, 0.2384, 0.2785], ["F", "2i", 0.1668, 0.2657, 0.6167], ["F", "2i", 0.1946, 0.2806, 0.9344], ["F", "2i", 0.2959, 0.7486, 0.8712], ["F", "2i", 0.3133, 0.7605, 0.5342], ["F", "2i", 0.3457, 0.7027, 0.2207]], "relaxed_in": "r²SCAN+rVV10", "starting_structure": "a measured one from the Crystallography Open Database"}, "ground_state": {"method": "r²SCAN+rVV10", "program": "dft", "energy_above_hull_meV_per_atom": 0, "magnetic_order": "antiferromagnetic"}, "notes_on_the_results": {"notes": ["The Born charges, as means over directions and each element's atoms, are 2.32 for Ag, 4.29 for Bi and −0.91 for F.", "The remaining notes are on the crystal's structure and ground state.", "Its volume ends 6% smaller than in the measured structure from which it began. The calculation leaves out thermal and zero-point expansion."]}, "run_times": {"this_property": ["r²SCAN+rVV10 finite-difference Γ-point phonons with their ground state (30 atoms, 60 k-points, spin-polarised): 2.0 h on 16 vCPUs (AMD EPYC).", "r²SCAN+rVV10 single point with Berry-phase polarisation, 46 runs (30 atoms, 175 k-points, spin-polarised): 5.0 to 10 min each on 16 vCPUs, summing to 6.1 h.", "HSE06 single point (30 atoms, 24 k-points, spin-polarised): 96 s on 16 vCPUs (AMD EPYC).", "HSE06 DFPT permittivity and Born charges with their ground state (30 atoms, 24 k-points, spin-polarised): 53 min on 32 vCPUs (AMD EPYC).", "Together these used 159 vCPU-hours."]}}